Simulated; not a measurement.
{"formula": "La2Pd8Sb", "space_group": "Amm2", "property": "electric field gradients and quadrupole couplings", "method": {"name": "r²SCAN", "program": "our DFT code", "known_error": "In our tests on 74 crystals, 83 quadrupole couplings of various elements lay typically 10% from the measured ones, and within 25% four times in five, though small ones can be far off."}, "notes": ["The gradients are for atoms at rest. Vzz is the tensor's principal value of largest size. A coupling is the size of eQVzz/h, for the isotope's tabulated quadrupole moment Q (Stone, IAEA, INDC(NDS)-0833, 2021). A site's number counts its element's sites in the structure's order.", "Spin–orbit coupling is left out, which can move the gradients at and beside Sb. In our tests it moved some heavy elements' by next to nothing, and Bi's in Bi₂Se₃ by over half."], "caution": "Some of these results are doubtful; see the notes after them.", "structure": {"cell": {"a": 4.406, "b": 18.058, "c": 5.478}, "sites": [["La", "4d", 0, 0.1318, 0], ["Pd", "2a", 0, 0, 0.4515], ["Pd", "2b", 0.5, 0, 0.1545], ["Pd", "4d", 0, 0.2048, 0.4907], ["Pd", "4e", 0.5, 0.12, 0.4616], ["Pd", "4e", 0.5, 0.2454, 0.7448], ["Sb", "2b", 0.5, 0, 0.7018]], "relaxed_in": "r²SCAN", "starting_structure": "a guess, made by putting other elements into a known structure and scaling its cell"}, "values": {"sites": {"La": {"Vzz_1e21_V_per_m2": -4.11, "asymmetry": 0.99, "isotope": "139La", "quadrupole_coupling_size_MHz": 20.5, "highest_NQR_line_MHz": 3.93}, "Pd1": {"Vzz_1e21_V_per_m2": 4.81, "asymmetry": 0.73, "isotope": "105Pd", "quadrupole_coupling_size_MHz": 76.8, "highest_NQR_line_MHz": 21.2}, "Pd2": {"Vzz_1e21_V_per_m2": -5.17, "asymmetry": 0.4, "isotope": "105Pd", "quadrupole_coupling_size_MHz": 82.5, "highest_NQR_line_MHz": 24.1}, "Pd3": {"Vzz_1e21_V_per_m2": -11.8, "asymmetry": 0.05, "isotope": "105Pd", "quadrupole_coupling_size_MHz": 188, "highest_NQR_line_MHz": 56.4}, "Pd4": {"Vzz_1e21_V_per_m2": 6.57, "asymmetry": 0.94, "isotope": "105Pd", "quadrupole_coupling_size_MHz": 105, "highest_NQR_line_MHz": 28.0}, "Pd5": {"Vzz_1e21_V_per_m2": -10.6, "asymmetry": 0.84, "isotope": "105Pd", "quadrupole_coupling_size_MHz": 169, "highest_NQR_line_MHz": 45.8}, "Sb": {"Vzz_1e21_V_per_m2": 5.65, "asymmetry": 0.72, "Vzz_axis": "along a", "isotope": "121Sb", "quadrupole_coupling_size_MHz": 74.2, "highest_NQR_line_MHz": 20.6}}}, "ground_state": {"method": "r²SCAN", "program": "our DFT code", "energy_above_hull_meV_per_atom": 37, "magnetic_order": "none"}, "notes_on_the_results": {"notes": ["At Sb, a coarser mesh of k-points changes the gradient by 5%.", "By Löwdin's projections, Sb's p orbital along the axis of Vzz holds 1.15 electrons, and the two across it 1.16 each on average. These counts move charge from anions to cations, so they compare only between sites with like neighbours, and to about 0.03 electron. In our tests an imbalance of under 0.2 electron followed the gradient poorly.", "The gradient at Pd1, Pd2, Pd3, Pd4 and Pd5 is what is left of large parts that cancel. In our repeats of gradients over 0.3 × 10²¹ V/m² that passed our other checks, our DFT code's and VASP's sizes differed by over a quarter at 3 of 36 sites of Pd and 12 of 55 of Pt.", "At La, Pd1, Pd2, Pd3, Pd4 and Pd5, a coarser mesh of k-points may change the gradient by up to a quarter, or by 0.04 × 10²¹ V/m² where it is small.", "Where the asymmetry is near 1, Vzz's sign and axis say little."]}, "run_times": {"this_property": ["Our DFT code, r²SCAN single point with electric field gradients (11 atoms, 864 k-points): 70 s on 16 vCPUs (Intel Xeon).", "Our DFT code, r²SCAN single point with electric field gradients (11 atoms, 384 k-points): 1.7 min on 4 vCPUs (Intel Xeon).", "Our DFT code, r²SCAN single point (11 atoms, 384 k-points): 2.4 min on 4 vCPUs (Intel Xeon).", "Together these used 35 vCPU-minutes."]}}